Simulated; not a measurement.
{"formula": "MnPS3", "space_group": "C2/m", "property": "relaxed structure and ground state", "method": {"name": "MS2", "program": "VASP 6.6.1", "in_general": "The crystal is relaxed with density functional theory in VASP, a plane-wave PAW code, using MS2, a meta-GGA functional, with spin. DFT starts from a learned potential's guess (PET-MAD or PET-OMat) where that lies near the starting structure, and from the starting structure too where the guess goes far. A few collinear magnetic orders are tried wherever a moment survives, and the relaxation keeps the starting symmetry unless such an order lowers it. All this is at 0 K, for perfectly ordered crystals, without zero-point energy, spin–orbit coupling, a Hubbard U or long-range dispersion forces. VASP gives the energies, forces and stresses, and our own optimiser moves the atoms and the cell, with the stress corrected for the finite cutoff. In our tests, runs on one structure settled in states up to 0.17 eV per atom apart, and volumes were up to 8% too small."}, "caution": "Some of these results are doubtful; see the notes after them.", "structure": {"cell": {"a": 6.041, "b": 10.467, "c": 7.182, "beta": 106.01}, "sites": [["Mn", "4g", 0, 0.1669, 0], ["P", "4i", 0.4481, 0, 0.8427], ["S", "4i", 0.2527, 0, 0.2335], ["S", "8j", 0.2388, 0.338, 0.2336]], "relaxed_in": "MS2", "starting_structure": "a calculated one from the Materials Project", "before_relaxation": {"space_group": "C2/m", "cell": {"a": 6.076, "b": 10.515, "c": 7.053, "beta": 106.48}, "sites": [["Mn", "4g", 0, 0.1668, 0], ["P", "4i", 0.4462, 0, 0.8378], ["S", "4i", 0.2564, 0, 0.2391], ["S", "8j", 0.2405, 0.3387, 0.2391]]}}, "values": {"volume_Å3_per_atom": 21.83, "density_g_per_cm3": 2.77, "formation_energy_eV_per_atom": -0.551, "band_gap_eV": 1.94, "least_direct_gap_eV": 1.98, "magnetic_order": "antiferromagnetic", "net_spin_moment_μB_per_formula_unit": 0.0, "largest_atomic_spin_moment_μB": 4.32}, "notes_on_the_results": {"notes": ["Relaxed MnPS₃: space group C2/m, 10 atoms in the primitive cell, 21.83 Å³ per atom, 2.77 g/cm³", "Neighbours: Mn has 6 S at 2.60 Å [MnS₆ octahedron, angles 86 to 96°]. P has 3 S at 2.03 Å and 1 P at 2.17 Å. S1 has 1 P at 2.03 Å and 2 Mn at 2.60 Å. S2 has 1 P at 2.03 Å and 2 Mn at 2.60 Å. The shortest Mn–Mn distance is 3.49 Å.", "The strongest bonds, judged by their lengths, form layers, and the shortest contact between those is S–S at 4.16 Å.", "Formation energy: −0.551 eV per atom, from antiferromagnetic distorted δ-Mn (space group I4/mmm, not its usual form), black P (space group Cmce; measured enthalpies usually start from red P or else from white P, which lies higher) and orthorhombic S₈ (space group Fddd).", "Magnetism: antiferromagnetic, with no net moment. Spins are opposed in all of the Mn–Mn pairs at 3.49 Å. The spins form alternating (010) layers, 1.7 to 3.5 Å apart. The moments within atomic spheres, whose radii are about 0.4 of each atom's shortest bond and so grow with it, are Mn ±4.32 μB.", "This is the lowest state found from 12 collinear starts. On the structure relaxed from parallel spins, rougher runs with fewer k-points give the states these energies in meV per Mn, by the share of Mn–Mn pairs that are opposed: all at 3.50 Å, all at 7.18 Å and none at 7.20 Å, −63; this order (all at 3.50 Å, none at 7.18 Å and all at 7.20 Å), −63; 1/3 at 3.50 Å, none at 7.18 Å and half at 7.20 Å, −37; 1/3 at 3.50 Å, all at 7.18 Å and half at 7.20 Å, −37; parallel, 0. With each relaxed and with the full k-points, this state lies 64 meV per Mn below parallel spins. The order that is lowest in the list has no final run to set against this one, so the pattern of the opposed spins is in doubt. The list leaves out further states, from −36 up.", "Band gap (MS2): 1.94 eV, indirect, from a point near k = (0.57, 0, −0.68) to a point near k = (0.66, 0, −0.37). The least direct gap is 1.98 eV, at a point near k = (0.34, 1, −0.27). Here k is in the reciprocal axes of the conventional cell."], "on_the_method": {"caveats": ["The order that is lowest in the list has no final run to set against this one, so the pattern of the opposed spins is in doubt."]}}, "run_times": {"this_calculation": ["VASP, MS2 single point, 6 runs (10 atoms, spin-polarised, light settings): from 3.6 min (3×3×3 k-mesh) to 4.8 min (24 k-points) on 4 vCPUs, summing to 25 min.", "VASP, MS2 single point, 10 runs (20 atoms, 12 k-points, spin-polarised, light settings): 3.5 to 5.2 min each on 16 vCPUs, summing to 42 min.", "The learned potential PET-OMat, finite-difference Hessian to precondition DFT's relaxation, 4 runs (10 atoms): 8 to 13 s each on 4 vCPUs, summing to 39 s.", "VASP, MS2 relaxation, 4 runs (10 atoms, spin-polarised): from 12 min (3×3×3 k-mesh, 4 steps) to 22 min (48 k-points, 8 steps) on 16 vCPUs, summing to 65 min.", "VASP, MS2 single point with band energies (10 atoms, 100 k-points, bands at 176 k-points, spin-polarised): 19 min on 16 vCPUs (AMD EPYC).", "Together these used 35 vCPU-hours."]}}